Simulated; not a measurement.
{"formula": "HfFe2Si2", "space_group": "Pbcm", "property": "surface energy and work function", "of": {"face": "(0 1 1)", "termination": "Hf, with Si at 0.21 Å beneath it as cut"}, "method": {"name": "r²SCAN on a slab", "program": "dft", "known_error": "In our r²SCAN tests on four faces of Fe and Ni, work functions were 0.25 to 1.0 eV too low, and Fe's mean surface energy matched measurement; other magnets' are untested."}, "notes": ["The slab was started in the crystal's magnetic order, and no other was tried at the face.", "The surface stress is rough: in our test on one face of a metal, it went from 0.8 to 1.9 N/m with the mesh and the thickness.", "The moments are sizes, for each element's outermost atoms, however deep those lie. Each is within a sphere whose radius is about 0.4 of its atom's shortest bond, so a change in that bond at the face changes the value by that alone.", "The cut breaks 15.5 Hf–Fe (2.77 to 3.17 Å), 15.5 Hf–Si (2.78 to 3.12 Å), 12.4 Fe–Si (2.28 to 2.48 Å), 3.1 Fe–Fe (2.50 Å), 3.1 Hf–Hf (3.28 Å) and 3.1 Si–Si (2.50 Å) bonds per nm², for the two new faces together.", "The slab is bare and stoichiometric. A learned potential (PET-OMat) chose its cut and starting positions, from which r²SCAN relaxed it. A reconstruction may have been missed, and no other thickness was tried.", "The values leave out spin–orbit coupling.", "The remaining notes are on the crystal's structure and ground state.", "r²SCAN can give a metal moments that are too large, or that the real one lacks, and can choose the wrong order."], "structure": {"cell": {"a": 7.42, "b": 7.1, "c": 4.992}, "sites": [["Hf", "4d", 0.2476, 0.1005, 0.25], ["Fe", "4c", 0.6135, 0.25, 0], ["Fe", "4d", 0.1103, 0.4865, 0.25], ["Si", "4c", 0.9425, 0.25, 0], ["Si", "4d", 0.4162, 0.4501, 0.25]], "relaxed_in": "r²SCAN", "starting_structure": "a calculated one from the Materials Project", "slab": {"atoms": 60, "thickness_A": 12.3, "surface_cell": {"a": 7.42, "b": 8.68, "gamma": 90.0}}}, "values": {"surface_energy_J_per_m2": 1.85, "work_function_eV": 4.33, "tensile_surface_stress_averaged_over_directions_N_per_m": 2.2, "outer_atoms_move_out_from_slab_middle_A": {"Hf": -0.11}, "moment_within_spheres_of_topmost_atoms_μB": {"Fe": {"least": 1.9, "greatest": 2.66}}, "their_moment_within_spheres_in_the_crystal_μB": {"Fe": {"least": 1.29, "greatest": 2.11}}}, "ground_state": {"method": "r²SCAN", "program": "dft", "energy_above_hull_meV_per_atom": 0, "magnetic_order": "antiferromagnetic"}, "run_times": {"this_property": ["The learned potential PET-OMat, first guess at the structure, which DFT may not use (20 atoms): 13 s on 4 vCPUs (AMD EPYC).", "The learned potential PET-OMat, screening and relaxations of candidate slabs, 3 runs (at most 96 atoms): from 46 s (1 face) to 3.4 min (12 faces) on 16 vCPUs, summing to 5.3 min.", "r²SCAN relaxation in a fixed cell (60 atoms, 25 k-points, spin-polarised, cell with vacuum, 6 steps): 14 s on one H100 GPU.", "r²SCAN relaxation in a fixed cell, 2 runs (40 atoms, spin-polarised, cell with vacuum): 2.4 min (48 k-points, 5 steps) and 5.6 min (40 k-points, 6 steps) on 16 vCPUs (AMD EPYC).", "r²SCAN single point, 2 runs (spin-polarised): 10 s (20 atoms, 896 k-points) and 17 s (60 atoms, 56 k-points, cell with vacuum) on one H100 GPU.", "r²SCAN single point, 2 runs (spin-polarised): 5.2 min (20 atoms, 792 k-points) and 9.4 min (40 atoms, 88 k-points, cell with vacuum) on 4 vCPUs (Intel Xeon 6975P-C).", "r²SCAN single point, 2 runs (spin-polarised): 2.1 min (20 atoms, 880 k-points) and 4.5 min (40 atoms, 88 k-points, cell with vacuum) on 16 vCPUs (AMD EPYC).", "Together these used 6.3 vCPU-hours and 41 s of an H100.", "These runs were for 3 cuts of its faces together."]}}